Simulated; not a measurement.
{"formula": "CaPd2Al", "space_group": "P6_3/mmc", "property": "Bader charges", "method": {"name": "r²SCAN, with Bader's analysis of the density", "program": "our DFT code", "known_error": "In our tests on over 100 crystals, our DFT code's and VASP's mean charges of an element differed by 0.01 e in the median, and by about 0.3 e at most, in perchlorates, where our DFT code's match a calculation with all the electrons."}, "notes": ["A Bader charge is not an oxidation state: in a salt it's usually smaller, and in an alloy it also counts how the atoms share the space.", "Our own script averages the atoms' charges, and gives any maximum of the density on a bond between two like atoms of a non-metal or metalloid to those atoms.", "Electrons between the atoms, as in an electride, count as an atom's unless the density has a maximum there."], "values": {"mean_charges_e": {"Ca": 1.41, "Pd": -1.46, "Al": 1.51}, "mean_basin_volumes_Å3": {"Ca": 13.8, "Pd": 26.6, "Al": 10.9}}, "structure": {"cell": {"a": 4.32, "c": 9.635}, "sites": [["Ca", "2c", "1/3", "2/3", 0.25], ["Pd", "4f", "1/3", "2/3", 0.5657], ["Al", "2a", 0, 0, 0]], "relaxed_in": "r²SCAN", "starting_structure": "a calculated one from the Alexandria database"}, "ground_state": {"method": "r²SCAN", "program": "our DFT code", "energy_above_hull_meV_per_atom": 50, "magnetic_order": "none"}, "run_times": {"this_property": ["Our DFT code, r²SCAN single point with Bader charges (8 atoms, 720 k-points): 20 s on 4 vCPUs (AMD EPYC)."]}}